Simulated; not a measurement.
{"formula": "CsUTiSe5", "space_group": "Pmma", "property": "plasma frequency and Fermi velocity", "method": {"name": "r²SCAN+rVV10", "program": "The DFT code and BoltzTraP2 26.3.1", "known_error": "In our tests on 28 metals, its plasma frequencies missed the measured ones by 13% in the median and were mostly too high, most of all in the magnets Fe and FeSn, at 1.7 and 2.6 times the measured."}, "notes": ["BoltzTraP2 interpolated the bands from 10864 irreducible k-points. The sums over the Fermi surface are at 300 K, without spin–orbit coupling. The plasma frequency is Drude's, unscreened. All electrons are taken to have one mean free path λ, which isn't calculated. Correlations that make electrons heavier are left out.", "In reality an actinide's 5f bands are much changed by spin–orbit coupling and by correlation, which are left out, so these figures are only a rough guide wherever those bands reach the Fermi level.", "These are the figures of the magnetic order that is given, and can change much with that order.", "The remaining notes are on the crystal's structure and ground state.", "A partly filled 5f shell has several states in r²SCAN, and a calculation can end in one that is up to 0.1 eV per atom above the lowest, with another gap and another ranking of the magnetic orders.", "The ground state's moments on uranium are the spins alone, without the orbital moments that spin–orbit coupling brings. The real moments on uranium, and their order, may be quite different, or they may vanish.", "r²SCAN puts the filled 5f levels of uranium too high and the empty ones too low, which can close a gap, and then makes its magnetic order unreliable.", "r²SCAN+rVV10 can give a metal moments that are too large, or that the real one lacks, and can choose the wrong order."], "caution": "Some of these results are doubtful; see the notes after them.", "structure": {"cell": {"a": 5.726, "b": 7.821, "c": 9.791}, "sites": [["Cs", "2e", 0.25, 0, 0.2143], ["U", "2f", 0.25, 0.5, 0.6635], ["Ti", "2b", 0, 0.5, 0], ["Se", "2f", 0.25, 0.5, 0.2168], ["Se", "4h", 0, 0.254, 0.5], ["Se", "4k", 0.25, 0.2659, 0.889]], "relaxed_in": "r²SCAN+rVV10", "starting_structure": "a calculated one, made by putting other elements into a structure from the Materials Project or the Crystallography Open Database and relaxing it with the learned potential PET-OMat"}, "values": {"plasma_frequency_eV": 2.61, "rms_fermi_velocity_1e5_m_per_s": 4.54, "resistivity_times_mean_free_path_1e-16_ohm_m2": 49.9, "lowest_plasma_frequency_eV": 0.24, "highest_plasma_frequency_eV": 4.4, "resistivity_times_mean_free_path_along_best_axis_1e-16_ohm_m2": 21.2, "resistivity_times_mean_free_path_along_worst_axis_1e-16_ohm_m2": null, "spin_polarisation_of_current_percent": -41}, "ground_state": {"method": "r²SCAN+rVV10", "program": "dft", "energy_above_hull_meV_per_atom": 1, "magnetic_order": "ferromagnetic", "kind_of_order_is_decided_in_this_method": false}, "notes_on_the_results": {"notes": ["The plasma frequency is 4.40 eV along a, 0.99 along c and 0.24 along b, with a root mean square of 2.61.", "The resistivity times λ is 21.2 × 10⁻¹⁶ Ω m² along a, 80.9 along c and 1400 along b, with a harmonic mean of 49.9. A product of over 999 isn't given as a value, since it is only rough, and the k-mesh's noise can make it far too low.", "The mean plasma frequency is 1.42 eV for the majority spin and 2.19 eV for the minority spin, which add in squares. In these sums the two spins have 0.28 and 0.07 states per eV and atom, with root-mean-square velocities of 2.77 and 8.45 × 10⁵ m/s. With one relaxation time, the current's spin polarisation is 41%, in favour of the minority spin.", "Its free electrons move almost only along one direction. Such a metal often opens a gap by a Peierls distortion, which needs a larger cell or less symmetry than the relaxation allows.", "The remaining notes are on the crystal's structure and ground state.", "The magnetic order is undecided, since the lowest states are too close to rank with confidence."]}, "run_times": {"this_property": ["r²SCAN+rVV10 single point with band energies, 42 runs (16 atoms, 224 k-points, spin-polarised): from 33 s (bands at 96 k-points) to 3.9 min (bands at 543 k-points) on 16 vCPUs, summing to 1.7 h.", "BoltzTraP2, band interpolation and Boltzmann transport, 5 runs (16 atoms): from 4 s (11 bands, 39 irreducible k-points) to 13 s (12 bands, 1,504 irreducible k-points) on 4 vCPUs (Intel Xeon), summing to 34 s.", "BoltzTraP2, band interpolation and Boltzmann transport, 2 runs (16 atoms, 12 bands): 60 s (3,960 irreducible k-points) and 6.2 min (10,864 irreducible k-points) on 32 vCPUs (AMD EPYC).", "Together these used 31 vCPU-hours."]}}